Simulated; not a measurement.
{"formula": "Ru2Ge3", "space_group": "P-4c2", "property": "quasiparticle band gap", "method": {"name": "G₀W₀ from r²SCAN with the DFT code's correction for the incomplete basis, without phonons or spin–orbit coupling, but for the values that name the coupling", "program": "The DFT code, with the basis correction from", "known_error": "In our tests on 13 compounds of Ru, Pd, Os, Ir or Pt, G₀W₀ from r²SCAN with the basis correction and the self-energy's diagonal alone missed 8 measured band gaps by 0.1 eV on average (by 13% in the median) and by 0.3 at worst, and was too wide in 5 and too narrow in 3. It lay from 0.12 eV below to 0.54 eV above the 5 measured optical gaps, which excitons can lower, and differed from them by 10% in the median. Spin–orbit coupling was included in those tests."}, "notes": ["For the gap with spin–orbit coupling, each band edge is moved as the coupling moves it in r²SCAN.", "The remaining notes are on the crystal's structure and ground state.", "A real form can lie above another if it is made at high pressure or temperature. DFT can also misrank two forms, as r²SCAN puts rutile above anatase, and hcp Co above bcc."], "structure": {"cell": {"a": 5.736, "c": 9.278}, "sites": [["Ru", "2a", 0, 0, 0.25], ["Ru", "2d", 0.5, 0.5, 0], ["Ru", "4i", 0, 0.5, 0.1233], ["Ge", "4e", 0.3265, 0.3265, 0.25], ["Ge", "8j", 0.1517, 0.2823, 0.9143]], "relaxed_in": "r²SCAN", "starting_structure": "a calculated one from the Materials Project"}, "values": {"band_gap_eV": 0.61, "gap_type": "direct, or nearly so", "valence_top_at": "Γ", "conduction_bottom_at": "Γ", "least_direct_gap_eV": 0.61, "numerical_error_eV": 0.25, "quasiparticle_weight_at_valence_top": 0.79, "quasiparticle_weight_at_conduction_bottom": 0.74, "gap_between_the_same_states_in_r²SCAN_eV": 0.46, "gap_between_the_same_states_with_bare_exchange_eV": 4.4, "band_gap_with_spin_orbit_eV": 0.62, "least_direct_gap_with_spin_orbit_eV": 0.62}, "measured": ["Measured: band gap 0.34 eV (high-temperature, thermal gap).", "Measured: band gap 0.34 eV (tetragonal (high-temperature), high-temperature phase, from resistivity, resistivity vs temperature)."], "ground_state": {"method": "r²SCAN", "program": "dft", "energy_above_hull_meV_per_atom": 6, "band_gap_eV": 0.46, "magnetic_order": "none"}, "notes_on_the_results": {"notes": ["Other k-points, in another valley or along a flat band, lie so near an edge in energy that whether the gap is direct is too close to tell. Taken at face value, the conduction band is 0.03 eV higher at Z than at Γ.", "On 32 k-points, with the screening and the empty bands cut off at 100 eV, G₀W₀'s gap is an unconverged 1.03 eV between the final edge states. Extrapolating the mesh, from 18 and 32 points, changes that by 0.00 eV. The DFT code's own correction for the incomplete basis, taken from two further runs on that finer mesh, one without it and one with it and with the program's own choice of bands and screening cutoff, changes it by −0.42 eV. The numerical error is about ±0.25 eV, mostly from the basis. The basis's share of that error isn't measured for this crystal, but is taken as 40% of the correction, and at least 0.25 eV.", "The compact d levels of Ru converge very slowly with the basis in GW, so where they form a band edge, the gap rests on the DFT code's correction for that basis, and may be off by a few tenths of an eV. Its accuracy isn't established for Ru, where the error may be larger.", "Spin–orbit coupling changes r²SCAN's gap by under 0.02 eV.", "As is usual, this G₀W₀ takes only the self-energy's diagonal, and linearises the quasiparticle equation. The weights Z are from the runs without the basis correction.", "The DFT code gives the quasiparticle levels and their correction for the basis, and our own scripts extrapolate them in k-points and interpolate them onto a denser mesh of k-points.", "The remaining notes are on the crystal's structure and ground state.", "The crystal lies 6 meV per atom above another structure of this formula, one from the Materials Project in space group Pbcn."]}, "run_times": {"this_property": ["G₀W₀@r²SCAN quasiparticle energies with their ground state, 2 runs (20 atoms, 841 bands, 100 eV screening cutoff): 33 s (18 k-points) and 96 s (32 k-points) on 16 vCPUs.", "r²SCAN single point with band energies, 2 runs (20 atoms, 72 k-points): 16 s (bands at 1 k-point) and 21 s (bands at 7 k-points) on 4 vCPUs (AMD EPYC).", "G₀W₀@r²SCAN quasiparticle energies without the basis correction, with their ground state (20 atoms, 32 k-points, 841 bands, 100 eV screening cutoff): 14 min on 4 vCPUs (Intel Xeon).", "G₀W₀@r²SCAN quasiparticle energies with the basis correction, with their ground state (20 atoms, 32 k-points, 593 bands, 100 eV screening cutoff): 16 min on 4 vCPUs (Intel Xeon).", "r²SCAN+SOC single point with band energies (20 atoms, 75 k-points, with a search for the band edges over many further k-points): 37 s on 16 vCPUs (AMD EPYC).", "Together these used 2.8 vCPU-hours."]}}